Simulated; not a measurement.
{"formula": "BaCuOsO6", "space_group": "C2", "property": "magnetic ground state among collinear orders", "method": {"name": "r²SCAN", "program": "dft", "known_error": "On insulators without a U in our tests, it told rightly whether a magnet has a net moment or is an antiferromagnet in 124 of 135, missed measured ordered moments by 0.4 μB on average, and gave an order to 9 of 22 that really have none. Its competing phases and elements may have used any of our builds. Put on one zero, their energies agreed within 0.13 meV per atom in nine of ten, but about one magnetic run in fifty ended in another state."}, "notes": ["The moments are spins alone, and a site's is that within a sphere whose radius is about 0.4 of its atom's shortest bond.", "A label such as O1 counts that element's sites, in the structure's order.", "The values with spin–orbit coupling rest on a further run, with no atom moved and the spins started along c. All the others leave it out.", "With spin–orbit coupling a gap in r²SCAN is usually too narrow, so it needn't be nearer the real one than the gap without."], "caution": "Some of these results are doubtful; see the notes after them.", "values": {"magnetic_order": "antiferromagnetic", "kind_of_order_is_decided_in_this_method": false, "net_moment_μB_per_formula_unit": 0.0, "site_moments_μB": {"Cu": [0.54, -0.54], "O1": [0.16, -0.16], "O2": [0.04, -0.04]}, "with_spin_orbit": {"sizes_of_spin_moments_μB": {"Cu": 0.52, "O": {"from": 0.01, "to": 0.15}}}, "without_it_on_the_same_k_points": {"sizes_of_spin_moments_μB": {"Cu": 0.54, "O": {"from": 0.0, "to": 0.16}}}, "list_of_orders": [{"order": "the ground state's order (spins opposed in none of the Cu–Cu pairs at 5.21 Å, none at 5.49 Å and all at 5.52 Å)", "energy_meV_per_magnetic_atom": -0.4}, {"order": "spins opposed in none of the Cu–Cu pairs at 5.21 Å, none at 5.49 Å and half at 5.52 Å", "energy_meV_per_magnetic_atom": -0.2}, {"order": "parallel spins", "energy_meV_per_magnetic_atom": 0}, {"order": "spins opposed in half of the Cu–Cu pairs at 5.21 Å, all at 5.49 Å and none at 5.52 Å", "energy_meV_per_magnetic_atom": 5.2}, {"order": "spins opposed in all of the Cu–Cu pairs at 5.21 Å, none at 5.49 Å and all at 5.52 Å", "energy_meV_per_magnetic_atom": 10.4}]}, "structure": {"cell": {"a": 5.487, "b": 8.851, "c": 5.518, "beta": 93.94}, "sites": [["Ba", "2a", 0, 0, 0], ["Cu", "2b", 0, 0.6949, 0.5], ["Os", "2b", 0, 0.3591, 0.5], ["O", "4c", 0.1064, 0.5301, 0.6929], ["O", "4c", 0.1523, 0.244, 0.7295], ["O", "4c", 0.2092, 0.8453, 0.6588]], "relaxed_in": "r²SCAN", "starting_structure": "a calculated one from the Alexandria database"}, "ground_state": {"method": "r²SCAN", "program": "dft", "energy_above_hull_meV_per_atom": 52}, "notes_on_the_results": {"notes": ["By their coarse meshes of k-points, the list's energies can be several meV off.", "The magnetic order is undecided, since the lowest states are too close to rank with confidence. One of them has a net moment of 1.0 μB per formula unit, and the values are for another. Spins are parallel out to 5.49 Å, and opposed in all of the Cu–Cu pairs at 5.52 Å and in all at 7.45 Å. The spins form alternating (001) layers, 5.5 Å apart.", "This is the lowest state found from nine collinear starts. The list's distances and energies, per Cu, are from rougher runs with fewer k-points, on the structure relaxed from parallel spins. With the full k-points, and relaxed only where that promised a gain, this state lies 0.4 meV per Cu below parallel spins. Relaxing this order promised next to no gain, so its structure is the one to which the parallel start relaxed. The gap depends on the order: in r²SCAN and on the same k-points, another state, with a net moment of 1.0 μB per formula unit, has a gap that is 0.11 eV narrower. The list leaves out further states, from +5.3 up.", "Without a U, the gap in r²SCAN of a compound with moments on an open d shell can be several times too narrow."]}}